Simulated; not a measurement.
{"formula": "Cu3NbTe3Se", "space_group": "R3m", "property": "infrared spectrum", "method": {"name": "r²SCAN+rVV10, from the harmonic vibrations at Γ and the Born charges, with the response to a field in r²SCAN", "program": "dft", "known_error": "In our tests of r²SCAN on 200 measured infrared and Raman lines of 41 crystals, half of the frequencies were within 1.6% and nine in ten within 7%, soft ones worst, but no intensity was compared with a measurement."}, "notes": ["By symmetry, the optical modes are 5A1 + 7E, seen in both Raman and infrared spectra; and 2A2, seen in neither.", "Only a few kinds of bond are examined in naming a mode's motion, so it may also stretch others.", "The lines are at their harmonic, transverse frequencies. Stability away from Γ wasn't calculated. Intensities are areas, averaged over directions and for a mole of the formula as it's written. A relative one has the largest as 100, and is null where symmetry forbids the line. Brackets give the direction of the field that is absorbed. Only the main shares of the kinetic energy are given.", "The values leave out spin–orbit coupling.", "The remaining notes are on the crystal's structure and ground state.", "r²SCAN+rVV10 puts Cu's and Ag's filled d levels too high, so such a compound's gap is typically 0.6 to 1.1 eV too narrow, and can close."], "caution": "Some of these results are doubtful; see the notes after them.", "structure": {"cell": {"a": 8.211, "c": 10.215}, "sites": [["Cu", "9b", 0.1641, 0.8359, 0], ["Nb", "3a", 0, 0, 0.1675], ["Te", "9b", 0.1757, 0.8243, 0.2538], ["Se", "3a", 0, 0, 0.9278]], "relaxed_in": "r²SCAN+rVV10", "starting_structure": "a calculated one from the Open Quantum Materials Database"}, "values": {"infrared_active_lines": 12, "strongest_line_cm-1": 268, "its_intensity_km_per_mol": 68.5, "total_intensity_km_per_mol": 157, "highest_polar_longitudinal_frequency_cm-1": 303, "lines": [{"frequency_cm-1": 65, "symmetry": "A2", "relative_intensity": null, "raman_active": false, "kinetic_energy": "Te 64%, Cu 36%"}, {"frequency_cm-1": 69, "symmetry": "E (⊥ c)", "relative_intensity": 0, "raman_active": true, "kinetic_energy": "Te 44%, Cu 44%"}, {"frequency_cm-1": 110, "symmetry": "E (⊥ c)", "relative_intensity": 19, "raman_active": true, "kinetic_energy": "Te 68%"}, {"frequency_cm-1": 113, "symmetry": "A1 (∥ c)", "relative_intensity": 16, "raman_active": true, "kinetic_energy": "Te 47%, Se 27%, Nb 21%"}, {"frequency_cm-1": 141, "symmetry": "A1 (∥ c)", "relative_intensity": 1, "raman_active": true, "kinetic_energy": "Cu 91%", "motion": "stretches Cu–Se"}, {"frequency_cm-1": 142, "symmetry": "E (⊥ c)", "relative_intensity": 0, "raman_active": true, "kinetic_energy": "Te 68%, Se 16%"}, {"frequency_cm-1": 144, "symmetry": "E (⊥ c)", "relative_intensity": 0, "raman_active": true, "kinetic_energy": "Cu 81%"}, {"frequency_cm-1": 169, "symmetry": "E (⊥ c)", "relative_intensity": 0, "raman_active": true, "kinetic_energy": "Cu 59%, Te 27%"}, {"frequency_cm-1": 169, "symmetry": "A2", "relative_intensity": null, "raman_active": false, "kinetic_energy": "Cu 64%, Te 36%"}, {"frequency_cm-1": 170, "symmetry": "A1 (∥ c)", "relative_intensity": 3, "raman_active": true, "kinetic_energy": "Cu 71%, Te 28%"}, {"frequency_cm-1": 183, "symmetry": "E (⊥ c)", "relative_intensity": 5, "raman_active": true, "kinetic_energy": "Cu 56%, Se 38%", "motion": "stretches Cu–Se"}, {"frequency_cm-1": 192, "symmetry": "A1 (∥ c)", "relative_intensity": 0, "raman_active": true, "kinetic_energy": "Te 71%, Se 23%"}, {"frequency_cm-1": 268, "symmetry": "E (⊥ c)", "relative_intensity": 100, "raman_active": true, "kinetic_energy": "Nb 65%, Te 29%"}, {"frequency_cm-1": 300, "symmetry": "A1 (∥ c)", "relative_intensity": 83, "raman_active": true, "kinetic_energy": "Nb 53%, Se 40%", "motion": "stretches Nb–Se"}]}, "ground_state": {"method": "r²SCAN+rVV10", "program": "dft", "energy_above_hull_meV_per_atom": 2, "magnetic_order": "none"}, "notes_on_the_results": {"notes": ["The second strongest line, at 300 cm⁻¹, is 83% as strong as the strongest, so a small error could make them change places.", "The Born charges, as means over directions and each element's atoms, are 0.24 for Cu, 1.22 for Nb, −0.39 for Te and −0.75 for Se. A line's dipole needn't follow from the mean Born charges, since their principal values run from −1.54 to 0.19 for Te and from −1.93 to −0.17 for Se."]}, "run_times": {"this_property": ["r²SCAN+rVV10 finite-difference Γ-point phonons with their ground state (8 atoms, 108 k-points): 52 s on 16 vCPUs (AMD EPYC).", "r²SCAN DFPT permittivity and Born charges with their ground state (8 atoms, 108 k-points, further k-points of its own for the field's response): 23 s on 16 vCPUs (AMD EPYC).", "Together these used 20 vCPU-minutes."]}}